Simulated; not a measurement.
{"formula": "BaSrCaWO6", "space_group": "P-1", "property": "band gap under pressure", "method": {"name": "r²SCAN, from cells of slightly less and more volume with the shape and atoms relaxed, at 0 K", "program": "dft", "known_error": "In our tests of r²SCAN on nine mostly stiff crystals without moments, the gap's dE/d ln V was on average 1.0 eV from the measured one and its dE/dP 7 meV per GPa, though a soft crystal's error per GPa can be many times that."}, "notes": ["The slopes leave out spin–orbit coupling, which can change them.", "The remaining notes are on the crystal's structure and ground state.", "In a wide-gap oxide of Ti, V, Nb, Ta, Mo or W, the gap in r²SCAN is typically 0 to 15% below the measured edge of absorption, by our tests."], "caution": "Some of these results are doubtful; see the notes after them.", "structure": {"cell": {"a": 5.884, "b": 5.885, "c": 8.31, "alpha": 90.38, "beta": 90.29, "gamma": 89.8}, "sites": [["Ba", "2i", 0.004, 0.5146, 0.7498], ["Sr", "2i", 0.498, 0.0227, 0.7505], ["Ca", "1a", 0, 0, 0], ["Ca", "1h", 0.5, 0.5, 0.5], ["W", "1b", 0, 0, 0.5], ["W", "1e", 0.5, 0.5, 0], ["O", "2i", 0.0675, -0.0166, 0.2731], ["O", "2i", 0.2053, 0.2516, 0.5217], ["O", "2i", 0.2432, 0.3003, 0.985], ["O", "2i", 0.2518, 0.7982, 0.5439], ["O", "2i", 0.3077, 0.7606, 0.9581], ["O", "2i", 0.4515, 0.5401, 0.2274]], "relaxed_in": "r²SCAN", "starting_structure": "a calculated one from the Materials Project"}, "values": {"gap_slope_with_pressure_meV_per_GPa": null, "gap_slope_with_log_volume_eV": null, "least_direct_gap_slope_with_log_volume_eV": null, "hydrostatic_bulk_modulus_GPa": null}, "ground_state": {"method": "r²SCAN", "program": "dft", "energy_above_hull_meV_per_atom": 14, "band_gap_eV": 3.49, "band_gap_with_spin_orbit_eV": 3.47, "magnetic_order": "none"}, "notes_on_the_results": {"notes": ["Under pressure the cell's shape doesn't follow smoothly, so the numbers that follow may be far off, and don't count as results. With 2% less and more volume (steps of 0.02 in ln V), and the shape and atoms relaxed, the pressure changes by +2.69 and −2.46 GPa, which is a bulk modulus of 129 GPa. Each 1% of volume changes a by 0.30%, b by 0.37% and c by 0.34%, and the angles too. The r²SCAN gap changes by +37 meV when squeezed and by −41 meV when stretched, so dE/d ln V is −1.97 eV and dE/dP is 15.3 meV per GPa. The least direct gap changes by +39 meV when squeezed and by −38 meV when stretched, so its dE/d ln V is −1.92 eV and its dE/dP is 14.9 meV per GPa.", "Its elastic constants didn't settle whether the structure is mechanically stable, and these results are for it with its symmetry kept."]}, "run_times": {"this_property": ["r²SCAN relaxation in a fixed cell, 11 runs (20 atoms, 150 k-points): from 29 s to 2.1 min (both of those: 5 steps) on 16 vCPUs, summing to 11 min.", "r²SCAN single point with band energies, 3 runs (20 atoms, 36 k-points, bands at 38 k-points): 5 to 27 s each on 16 vCPUs, summing to 42 s.", "Together these used 3.0 vCPU-hours."]}}